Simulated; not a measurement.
{"material": "amorphous SiO₂/largely crystalline HfO₂ with an oxide layer of 75% Sr and 25% Ba", "family": "dipole layers between amorphous silica and largely crystalline hafnia", "design": {"dopant": "Ba", "codopant": "Sr", "share": 75}, "added_cations_1e14_per_cm2": {"Ba": 1.81, "Sr": 5.44}, "method": "Learned potentials made this structure. NEP89 quenched the two films, and PET-MAD relaxed them, and then, with every mass set to 25 u, melted the middle of the stack at 5000 K, held it at 3200 K for 4.5 ps, cooled it to 1400 K in 9 ps and then to 100 K, and relaxed it. r²SCAN at 500 eV (PAW, Γ point, dipole correction) then relaxed it for up to 12 steps, towards 0.12 eV/Å. Atoms tagged 0 stayed where the potentials put them, and those tagged 2 moved as one body. The undoped stacks' and crystalline oxides' values were calculated beforehand in the DFT code, with the same PAW files. A threshold shift is the vacuum step of a blank, which is the same stack with a layer of HfO₂, less this stack's.", "check_against_measurements": "This method missed its check: for six elements, differences between mean shifts were 0.32 V off, where 0.25 was allowed and predicting no change gives 0.44. That supports a large change's direction, and not its size. The other quantities are unchecked. No measured shift was compared for Ba. Measured with Sr alone, in other stacks: the most negative of five caps of unknown dose (Kirsch et al., Applied Physics Letters, 2008), whose shifts were 0.25 to 0.6 V in size (Sivasubramani et al., VLSI Symposium 2007).", "limits": "There is no silicon channel, gate metal or fixed charge, and the layer was put at the interface by hand. The potentials have no explicit long-range electrostatics. PET-MAD's energies favour large dipoles more than r²SCAN's do, so it probably exaggerates differences between layers. The slab's free faces can set its gap. The melt's height is fixed by an assumed volume for each oxide, which the added thickness mostly repeats.", "note": "This is one small glass. Its step scatters from glass to glass by 0.6 to 1.2 V, depending on the layer, so only the mean of many is a prediction. A state's shares are as the DFT code divides it among the atoms, and another division would give other shares.", "zero_of_the_shifts": "The blank only adds HfO₂ to HfO₂, which should shift nothing, yet its vacuum step lies 0.26 ± 0.05 V from that of the stack with no layer, for an unknown cause. So the zero of these shifts is unsure by about that much, and those from the blank were mostly more negative than the measured ones.", "threshold_shift_of_all_cells_V": {"mean": -1.08, "standard_error": 0.088, "cells": 127, "mean_from_the_stack_with_no_layer": -0.823}, "r2SCAN": {"vacuum_step_hafnia_less_silica_eV": 0.358, "slab_gap_eV": 3.418, "highest_filled_state_shares": {"O": 0.94, "Si": 0.0, "Hf": 0.04, "Ba": 0.0, "Sr": 0.02}, "lowest_empty_state_shares": {"O": 0.67, "Si": 0.27, "Hf": 0.0, "Ba": 0.01, "Sr": 0.05}, "threshold_shift_V": -1.385, "largest_force_left_eV_per_angstrom": 0.252, "dopants": {"Ba": {"effective_coordination_number": 5.78, "oxygen_bond_angstrom": 2.726, "share_of_its_oxygens_on_Si": 0.58, "share_of_its_oxygens_on_Hf": 0.5}, "Sr": {"effective_coordination_number": 4.78, "oxygen_bond_angstrom": 2.491, "share_of_its_oxygens_on_Si": 0.42, "share_of_its_oxygens_on_Hf": 0.58}}, "Si_O_Si_bridges": 44, "oxygens_on_one_Si": 8, "O_O_bonds": 0}, "structure_from_the_learned_potentials": {"cell_angstrom": [10.5, 10.5, 29.0], "elements": "O Si O Si O O O O O O Si O Si O O O O Si O Si O O O Si O O Si O O O O Si Si Si O O Si O Si O O O O O O O Si Si Si O Si O Si Si O Si O O O O Si O Si Si O O O O O O Si O O Hf O O O O O O O Hf O O Hf O O Hf Hf Hf Hf O O O O O Hf O O O O O Hf O Hf Hf Hf O Hf O Hf Hf O O O Hf O Hf Hf O O O O Hf O O O O O O Hf O O Hf O O Hf O O Hf Hf O O O Ba O Sr O Sr O Sr O O O Ba Sr Sr O Sr O", "tags": "1000110001011011010110111001100111110001110011100010011110000100000001001121121222111222111222112121122121211221121121122122122221122211211222111111111111111111", "positions_angstrom": [[1.226, 2.853, 10.664], [8.499, 0.38, 6.587], [6.005, 5.307, 8.179], [9.253, 5.872, 7.122], [7.629, 5.073, 12.607], [6.9, 3.945, 10.192], [2.183, 1.842, 8.368], [8.112, 10.235, 8.03], [0.698, 2.908, 6.448], [6.303, 9.026, 9.743], [9.8, 2.844, 7.295], [8.633, 6.427, 10.791], [1.007, 1.809, 9.504], [5.594, 0.103, 7.561], [10.142, 2.942, 14.005], [9.005, 0.967, 11.095], [1.512, 9.627, 8.036], [5.725, 8.281, 11.131], [10.091, 1.973, 8.631], [9.627, 7.297, 9.852], [4.345, 4.293, 9.808], [7.318, 10.379, 5.575], [6.673, 1.004, 9.985], [4.368, 5.425, 10.976], [7.098, 0.068, 12.68], [7.854, 5.862, 6.29], [1.434, 7.113, 6.273], [0.117, 10.021, 12.594], [2.588, 8.197, 10.053], [1.994, 0.681, 6.007], [9.397, 4.352, 7.661], [0.491, 6.797, 13.649], [10.133, 10.241, 11.104], [0.911, 3.756, 14.56], [9.33, 6.904, 13.324], [4.685, 9.055, 12.053], [5.011, 2.874, 6.372], [5.503, 6.865, 6.072], [4.252, 7.87, 6.08], [9.645, 8.854, 10.304], [1.386, 7.548, 12.482], [0.899, 0.339, 10.251], [9.069, 6.907, 8.386], [4.816, 9.271, 5.364], [0.543, 6.564, 10.224], [5.198, 6.771, 10.641], [6.649, 4.034, 11.803], [2.5, 8.381, 8.428], [2.096, 2.129, 6.763], [8.59, 2.023, 6.565], [1.872, 7.061, 11.006], [5.71, 4.23, 5.791], [5.738, 3.947, 9.056], [8.096, 6.632, 12.284], [6.936, 7.746, 12.26], [7.401, 1.039, 11.488], [0.87, 5.184, 13.558], [1.685, 7.072, 7.892], [0.053, 6.23, 6.154], [9.991, 10.393, 6.281], [1.025, 9.971, 6.506], [2.636, 2.683, 17.774], [6.66, 10.376, 8.743], [6.28, 5.552, 6.578], [3.852, 8.416, 7.547], [5.303, 1.534, 5.49], [3.381, 3.003, 6.338], [5.571, 2.79, 7.917], [1.128, 8.597, 5.678], [1.684, 0.441, 15.349], [5.718, 0.02, 5.938], [2.946, 6.941, 5.587], [7.97, 4.42, 16.22], [8.023, 9.525, 17.838], [6.295, 9.167, 21.816], [5.159, 4.575, 12.172], [8.04, 10.488, 19.885], [6.292, 3.92, 21.818], [1.046, 2.562, 19.682], [8.045, 3.594, 23.628], [8.045, 8.845, 23.629], [4.543, 5.034, 22.111], [4.518, 5.235, 20.011], [1.073, 0.068, 19.909], [9.81, 1.378, 19.419], [9.794, 9.168, 21.813], [1.051, 1.152, 23.576], [8.043, 10.283, 22.103], [0.968, 3.964, 18.183], [3.064, 1.748, 15.9], [8.055, 4.066, 18.147], [9.797, 1.194, 21.622], [4.545, 1.152, 23.575], [2.791, 3.921, 21.818], [7.905, 9.151, 15.874], [3.195, 0.217, 17.762], [4.545, 10.282, 22.104], [4.562, 10.484, 19.983], [1.042, 3.592, 23.636], [1.241, 7.694, 19.144], [8.019, 5.598, 19.867], [6.294, 6.444, 21.626], [2.793, 7.698, 23.208], [8.04, 2.558, 19.708], [2.793, 2.445, 23.203], [6.316, 1.428, 19.456], [9.794, 2.448, 23.204], [9.88, 5.386, 18.024], [2.748, 1.312, 19.462], [1.039, 8.845, 23.63], [1.044, 5.032, 22.11], [9.983, 6.688, 19.5], [4.616, 1.023, 14.946], [2.796, 1.198, 21.616], [4.512, 2.501, 19.594], [2.767, 6.532, 19.578], [4.54, 3.592, 23.632], [6.12, 6.574, 19.522], [4.559, 3.944, 18.148], [9.797, 3.917, 21.817], [8.037, 1.155, 23.573], [1.042, 5.238, 19.988], [1.05, 6.404, 23.58], [1.043, 10.284, 22.103], [6.228, 0.155, 17.819], [2.798, 6.448, 21.624], [2.792, 9.172, 21.821], [9.793, 6.444, 21.626], [8.046, 6.404, 23.581], [9.246, 7.961, 18.184], [4.696, 9.274, 18.163], [6.292, 1.194, 21.617], [4.545, 8.842, 23.629], [6.295, 7.696, 23.208], [6.35, 2.812, 17.841], [9.771, 2.862, 17.912], [9.794, 7.7, 23.205], [3.938, 8.213, 16.667], [6.551, 8.178, 18.448], [6.292, 2.447, 23.201], [8.046, 5.034, 22.108], [4.544, 6.401, 23.585], [4.32, 7.776, 19.519], [2.813, 5.296, 18.006], [2.594, 0.358, 12.712], [0.748, 7.359, 15.11], [3.022, 6.018, 15.773], [2.854, 5.817, 11.313], [6.337, 2.926, 15.338], [2.289, 2.922, 14.318], [1.236, 9.313, 17.3], [6.109, 5.337, 18.006], [0.996, 4.338, 16.064], [7.145, 2.562, 12.246], [9.682, 0.493, 14.802], [5.878, 9.48, 14.39], [8.938, 6.634, 16.085], [9.669, 0.227, 17.71], [9.944, 3.734, 11.744], [4.328, 3.775, 16.145]]}, "structure_after_r2SCAN": {"cell_angstrom": [10.5, 10.5, 29.0], "elements": "O Si O Si O O O O O O Si O Si O O O O Si O Si O O O Si O O Si O O O O Si Si Si O O Si O Si O O O O O O O Si Si Si O Si O Si Si O Si O O O O Si O Si Si O O O O O O Si O O Hf O O O O O O O Hf O O Hf O O Hf Hf Hf Hf O O O O O Hf O O O O O Hf O Hf Hf Hf O Hf O Hf Hf O O O Hf O Hf Hf O O O O Hf O O O O O O Hf O O Hf O O Hf O O Hf Hf O O O Ba O Sr O Sr O Sr O O O Ba Sr Sr O Sr O", "tags": "1000110001011011010110111001100111110001110011100010011110000100000001001121121222111222111222112121122121211221121121122122122221122211211222111111111111111111", "positions_angstrom": [[1.185, 3.11, 10.448], [8.499, 0.38, 6.587], [6.005, 5.307, 8.179], [9.253, 5.872, 7.122], [7.583, 5.117, 12.552], [6.899, 3.972, 10.193], [2.183, 1.842, 8.368], [8.112, 10.235, 8.03], [0.698, 2.908, 6.448], [6.338, 8.982, 9.653], [9.8, 2.844, 7.295], [8.607, 6.437, 10.712], [1.014, 1.879, 9.504], [5.594, 0.103, 7.561], [10.017, 2.897, 13.256], [8.863, 0.973, 10.999], [1.512, 9.627, 8.036], [5.72, 8.216, 11.001], [10.091, 1.973, 8.631], [9.614, 7.35, 9.829], [4.33, 4.249, 9.779], [7.318, 10.379, 5.575], [6.556, 0.989, 9.976], [4.337, 5.412, 10.912], [6.997, 0.121, 12.709], [7.854, 5.862, 6.29], [1.434, 7.113, 6.273], [-0.114, 9.923, 12.536], [2.566, 8.22, 10.044], [1.994, 0.681, 6.007], [9.397, 4.352, 7.661], [0.471, 6.702, 13.53], [10.018, 10.289, 11.062], [0.851, 3.531, 13.843], [9.339, 6.892, 13.189], [4.635, 8.941, 11.88], [5.011, 2.874, 6.372], [5.503, 6.865, 6.072], [4.252, 7.87, 6.08], [9.617, 8.915, 10.174], [1.407, 7.562, 12.46], [0.833, 0.457, 10.312], [9.069, 6.907, 8.386], [4.816, 9.271, 5.364], [0.516, 6.596, 10.21], [5.211, 6.708, 10.5], [6.587, 4.068, 11.808], [2.5, 8.381, 8.428], [2.096, 2.129, 6.763], [8.59, 2.023, 6.565], [1.858, 7.07, 10.981], [5.71, 4.23, 5.791], [5.738, 3.947, 9.056], [8.074, 6.653, 12.204], [6.918, 7.754, 12.14], [7.291, 1.044, 11.484], [0.835, 5.125, 13.244], [1.685, 7.072, 7.892], [0.053, 6.23, 6.154], [9.991, 10.393, 6.281], [1.025, 9.971, 6.506], [2.561, 2.168, 17.285], [6.66, 10.376, 8.743], [6.28, 5.552, 6.578], [3.852, 8.416, 7.547], [5.303, 1.534, 5.49], [3.381, 3.003, 6.338], [5.571, 2.79, 7.917], [1.128, 8.597, 5.678], [1.375, 0.414, 14.998], [5.718, 0.02, 5.938], [2.946, 6.941, 5.587], [7.787, 3.834, 15.678], [7.807, 9.019, 17.378], [6.078, 8.637, 21.28], [5.101, 4.622, 12.153], [7.814, 10.004, 19.37], [6.075, 3.39, 21.282], [0.862, 2.039, 19.09], [7.828, 3.064, 23.092], [7.827, 8.315, 23.093], [4.325, 4.504, 21.575], [4.298, 4.707, 19.458], [0.804, -0.437, 19.408], [9.598, 0.888, 18.923], [9.576, 8.638, 21.277], [0.834, 0.622, 23.04], [7.826, 9.753, 21.567], [0.784, 3.44, 17.63], [2.729, 1.841, 15.236], [7.848, 3.541, 17.62], [9.579, 0.664, 21.086], [4.328, 0.622, 23.039], [2.574, 3.391, 21.282], [7.735, 8.587, 15.452], [2.847, -0.576, 17.454], [4.328, 9.752, 21.568], [4.441, 9.965, 19.459], [0.825, 3.062, 23.1], [0.998, 7.162, 18.656], [7.812, 5.055, 19.296], [6.077, 5.914, 21.09], [2.576, 7.168, 22.672], [7.829, 2.069, 19.166], [2.576, 1.915, 22.667], [6.094, 0.912, 18.945], [9.577, 1.918, 22.668], [9.712, 4.875, 17.428], [2.554, 0.733, 18.945], [0.822, 8.315, 23.094], [0.826, 4.502, 21.574], [9.764, 6.128, 18.968], [4.221, 0.801, 14.489], [2.579, 0.668, 21.08], [4.31, 1.983, 19.114], [2.506, 5.992, 19.056], [4.322, 3.062, 23.096], [5.904, 6.062, 18.988], [4.353, 3.452, 17.689], [9.58, 3.387, 21.281], [7.82, 0.625, 23.037], [0.815, 4.679, 19.438], [0.833, 5.874, 23.044], [0.825, 9.754, 21.567], [6.025, -0.314, 17.226], [2.581, 5.918, 21.088], [2.575, 8.642, 21.285], [9.576, 5.914, 21.09], [7.828, 5.874, 23.045], [9.032, 7.455, 17.716], [4.511, 8.794, 17.584], [6.075, 0.664, 21.081], [4.328, 8.312, 23.093], [6.078, 7.166, 22.672], [6.105, 2.335, 17.338], [9.57, 2.352, 17.349], [9.577, 7.17, 22.669], [4.241, 7.892, 15.83], [6.38, 7.74, 18.122], [6.075, 1.917, 22.665], [7.828, 4.504, 21.572], [4.327, 5.871, 23.049], [4.043, 7.178, 18.727], [2.568, 4.812, 17.439], [2.482, -0.057, 12.596], [0.735, 7.066, 15.04], [3.171, 5.761, 15.33], [2.84, 5.83, 11.243], [6.072, 2.395, 14.842], [2.218, 2.755, 13.428], [0.844, 8.85, 16.873], [5.907, 4.889, 17.429], [1.025, 3.535, 15.471], [6.972, 2.565, 12.212], [9.425, 0.704, 14.666], [5.685, 9.219, 14.243], [8.592, 6.175, 15.65], [9.406, -0.23, 17.223], [9.703, 3.878, 11.158], [4.144, 3.498, 15.617]]}, "run_times": ["melt and quench of 2 cells with the learned potential PET-MAD, 64 runs (160 atoms): 2,636 to 7,212 s each on 4 vCPUs (AMD EPYC, Intel Xeon).", "r²SCAN relaxation, 127 runs (160 atoms): 93 to 1,221 s each on 16 vCPUs (AMD EPYC, Intel Xeon).", "HSE06 single point, 4 runs (160 atoms): 686 to 1,504 s each on 16 vCPUs (AMD EPYC, Intel Xeon)."]}